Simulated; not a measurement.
{"formula": "Cu2O", "space_group": "Pn-3m", "property": "a dopant's or impurity's charge states, levels and formation energy", "of": {"defect": "Be on Cu's site"}, "series": ["Guests on Cu's site in Cu2O (Pn-3m)", "Be on Cu's site in different crystals"], "results": {"r²SCAN": {"method": {"name": "r²SCAN supercell at one k-point, searched from several starting structures in PBEsol, corrected for its size, and set against HSE06's band edges, with the energies of the states that are stable or nearly so from a larger supercell of 120 atoms", "program": "VASP 6.6.1 for the supercells and the alignment of the band edges, and our DFT code for the host's permittivities, gap in HSE06 and competing phases, with our own scripts for the search, the relaxations and the size correction", "known_error": "As it's run here, 16 levels of single donors were 0.12 eV from measured ones on average, or 39% of their mean depth. It gave no value for 4 more, which may be the harder ones. The tests of the method as it's run here weren't blind: the calculation, and our rules for which values count, were refined after results on those cases had been seen, though nothing was fitted to them. With earlier builds and no larger supercell, a blind test missed our pass mark on 20 donors, whose depths were 0.15 eV from measured ones on average (75% of the mean depth). Formation energies were checked only for 8 interstitial 3d metals in Si, and were 0.43 eV (16%) from measured ones on average, and mostly too low.", "formation_energies": "They are VASP's, all raised by 0.16 eV, which is our DFT code's difference from it on single points at a charge of +1, each with its own elements. That is because VASP's PAW files here are lighter."}, "values": {"host_band_gap_in_HSE06_eV": 2.03, "stable_charges": [1, -1], "transition_levels": [{"charges": "+1/-1", "above_valence_band_eV": 1.71, "below_conduction_band_eV": 0.32}], "formation_energy_with_fermi_level_at_valence_band_top_eV": {"+1": 1.82, "-1": 5.25}, "formation_energy_with_fermi_level_in_mid_gap_eV": 2.84, "growth_for_these_energies": {"favours_the_defect": "most", "chemical_potentials_from_elements_at_0_K_eV": {"Be": -4.38, "Cu": 0.0}, "in_equilibrium_with": ["the phases into which the crystal would decompose, in its place", "solid CuO from the Materials Project", "solid BeO from the Materials Project"]}}, "bader_charges": {"method": "Bader's partition of r²SCAN's density in our DFT code, on VASP's structures and spins, in units of e. They are usually much smaller than formal charges.", "by_the_cell's_charge": {"+1": {"atom_that_it_replaces": 0.57, "nearest_neighbours": [{"element": "O", "count": 2, "mean_charge": -1.42, "in_the_perfect_crystal": -1.15}]}, "−1": {"guest": 1.69, "atom_that_it_replaces": 0.57, "nearest_neighbours": [{"element": "O", "count": 2, "mean_charge": -1.37, "in_the_perfect_crystal": -1.15}]}}}, "second_code": {"method": "Our DFT code repeated the stable states in r²SCAN as single points on VASP's structures and spins, with its own PAW files and its own energies of the elements. It then searched each for a lower electronic state, with the spin free and the atoms held. The structures, the band edges, any change in a larger supercell and any hydrogen-like estimate are taken from the first calculation, so those aren't checked.", "levels_above_valence_band": {"(+1/−1)": {"VASP_eV": 1.71, "dft_eV": 1.73, "difference_as_percent_of_the_gap": 0.6}}, "formation_energy_from_the_elements_in_mid_gap": {"dft_eV": -1.55, "difference_as_percent": 9.3}, "search_by_charge": {"+1": "It found no state more than 0.05 eV lower.", "−1": "It found no state more than 0.05 eV lower."}}}, "HSE06": {"method": {"name": "HSE06 supercell at one k-point, with the atoms relaxed from where r²SCAN left them after a search in PBEsol, and also from where the other hybrid did, and corrected for its size, with r²SCAN's changes of energy in a larger supercell of 120 atoms", "program": "Our DFT code, after the semilocal runs in VASP 6.6.1, with our own scripts for the search, the relaxations and the size correction", "known_error": "As it's run here, 19 levels of single donors were 0.10 eV from measured ones on average, or 32% of their mean depth. It gave no value for 1 more, which may be the harder ones. The tests of the method as it's run here weren't blind: the calculation, and our rules for which values count, were refined after results on those cases had been seen, though nothing was fitted to them. With an earlier build of VASP, no larger supercell and the atoms held, a blind test missed our pass mark on 20 donors, whose depths were 0.13 eV from measured ones on average (59% of the mean depth)."}, "values": {"host_band_gap_eV": 2.03, "stable_charges": [1, 0, -1], "transition_levels": [{"charges": "+1/0", "above_valence_band_eV": 1.66, "below_conduction_band_eV": 0.38}, {"charges": "0/-1", "above_valence_band_eV": 1.9, "below_conduction_band_eV": 0.13}]}}, "DD-RSH-CAM": {"method": {"name": "DD-RSH-CAM supercell at one k-point, with the atoms relaxed from where r²SCAN left them after a search in PBEsol, and also from where the other hybrid did, and corrected for its size, with r²SCAN's changes of energy in a larger supercell of 120 atoms", "program": "Our DFT code, after the semilocal runs in VASP 6.6.1, with our own scripts for the search, the relaxations and the size correction", "known_error": "As it's run here, 20 levels of single donors were 0.15 eV from measured ones on average, or 50% of their mean depth, and mostly too deep. The tests of the method as it's run here weren't blind: the calculation, and our rules for which values count, were refined after results on those cases had been seen, though nothing was fitted to them. With an earlier build of VASP, no larger supercell and the atoms held, a blind test missed our pass mark on 17 donors, whose depths were 0.19 eV from measured ones on average (79% of the mean depth)."}, "values": {"host_band_gap_eV": 2.34, "stable_charges": null, "transition_levels": [{"charges": "+1/0", "above_valence_band_eV": null, "below_conduction_band_eV": null}]}}}, "formation_energy_from_the_elements_in_mid_gap": {"about": "The guest comes from its element at 0 K, and any atom that it replaces returns to its own, so no compound limits their chemical potentials. The Fermi level is in the middle of HSE06's gap, and each method has its own lowest charge there. The elements have r²SCAN's structures and magnetic orders in each method, but for weak moments and moves worth under 0.05 eV, and any change that r²SCAN found in a larger supercell is added in each. Unless it's noted otherwise, the r²SCAN and rev-vdW-DF2 values are VASP's, shifted by our DFT code's difference from it on single points in r²SCAN. The HSE06 value comes from the same code and supercells as its levels, with no dispersion forces. The rev-vdW-DF2 value comes from single points in VASP on r²SCAN's structures and spins, at each charge within 0.5 eV of the lowest in r²SCAN. HSE06's and rev-vdW-DF2's formation energies haven't been checked against measurements.", "r²SCAN": {"program": "VASP, shifted towards our DFT code", "charge": 1, "energy_eV": -1.55}, "HSE06": {"program": "our DFT code", "charge": 1, "energy_eV": -1.38, "by_charge_with_fermi_level_at_valence_band_top_eV": {"+1": -2.4, "0": -0.74, "−1": 1.16}}, "rev-vdW-DF2": {"program": "VASP, shifted towards our DFT code", "charge": 1, "energy_eV": -1.61}, "agreement": {"on_the_sign": "they agree", "spread_eV": 0.23, "spread_as_percent_of_the_mean_size": 15}}, "explaining_quantities": {"about": "These are for the first supercell, and the charges that came out stable, except those whose energy is only an estimate. Each functional relaxes from the last one's structure, and stops once it's predicted to gain under 8 meV more (16 in r²SCAN, after its first step), so distances may be a few hundredths of an Å off its own minimum, or still the last one's. One k-point can split bonds that should be equal, by as much as 6% for a soft centre in a narrow gap, and so a splitting of that size doesn't show a real distortion. A guest's move off its site may be false too. Orbitals are Kohn–Sham ones at the supercell's one k-point, which misses the band edges, and count from that functional's own valence-band top with no correction for the cell's charge, so they aren't transition levels. The nearest atoms needn't all be bonded.", "host_band_edges_on_r²SCAN's_structure_with_the_mean_potentials_aligned": {"r²SCAN": {"valence_band_top_eV": 0.0, "conduction_band_bottom_eV": 0.79}, "HSE06": {"valence_band_top_eV": -0.82, "conduction_band_bottom_eV": 1.21}}, "host_static_permittivity_in_r²SCAN_principal_values": [9.2, 9.2, 9.2], "r²SCAN": {"moments_and_shares": "within VASP's atomic spheres", "nearest_atoms_of_the_replaced_atom_Å": {"O": [1.84, 1.84]}, "by_charge": {"+1": {"nearest_atoms_Å": {"O": [1.51, 1.51]}, "guest_off_its_site_Å": 0.45, "largest_move_of_a_host_atom_Å": 0.4, "the_cell's_moment_μB": 0, "highest_filled_orbital": {"eV": -0.22, "percent_on_the_guest": 0}, "lowest_empty_orbital": {"eV": 0.91, "percent_on_the_guest": 2}}, "-1": {"nearest_atoms_Å": {"O": [1.56, 1.57]}, "guest_off_its_site_Å": 0.32, "largest_move_of_a_host_atom_Å": 0.54, "the_cell's_moment_μB": 0, "highest_filled_orbital": {"eV": 0.54, "percent_on_the_guest": 3}, "lowest_empty_orbital": {"eV": 1.25, "percent_on_the_guest": 1}}}}, "HSE06": {"moments_and_shares": "Hirshfeld's and Voronoi's, in our DFT code", "nearest_atoms_of_the_replaced_atom_Å": {"O": [1.84, 1.84]}, "by_charge": {"+1": {"nearest_atoms_Å": {"O": [1.49, 1.49]}, "guest_off_its_site_Å": 0.37, "largest_move_of_a_host_atom_Å": 0.39, "the_cell's_moment_μB": 0, "highest_filled_orbital": {"eV": -0.23, "percent_on_the_guest": 0}, "lowest_empty_orbital": {"eV": 2.12, "percent_on_the_guest": 6}}, "0": {"nearest_atoms_Å": {"O": [1.52, 1.52]}, "guest_off_its_site_Å": 0.45, "largest_move_of_a_host_atom_Å": 0.43, "the_cell's_moment_μB": 1, "moment_on_the_guest_μB": 0.1, "highest_filled_orbital": {"eV": 1.43, "percent_on_the_guest": 13}, "lowest_empty_orbital": {"eV": 2.27, "percent_on_the_guest": 3}}, "-1": {"nearest_atoms_Å": {"O": [1.52, 1.57]}, "guest_off_its_site_Å": 0.48, "largest_move_of_a_host_atom_Å": 0.57, "the_cell's_moment_μB": 0, "highest_filled_orbital": {"eV": 0.91, "percent_on_the_guest": 8}, "lowest_empty_orbital": {"eV": 2.47, "percent_on_the_guest": 1}}}}, "DD-RSH-CAM": {"moments_and_shares": "Hirshfeld's and Voronoi's, in our DFT code", "nearest_atoms_of_the_replaced_atom_Å": {"O": [1.84, 1.84]}, "by_charge": {"+1": {"is_settled": false, "nearest_atoms_Å": {"O": [1.46, 1.47]}, "guest_off_its_site_Å": 0.12, "largest_move_of_a_host_atom_Å": 0.38, "the_cell's_moment_μB": 0, "highest_filled_orbital": {"eV": -0.18, "percent_on_the_guest": 0}, "lowest_empty_orbital": {"eV": 2.5, "percent_on_the_guest": 4}}, "0": {"is_settled": false, "nearest_atoms_Å": {"O": [1.51, 1.51]}, "guest_off_its_site_Å": 0.4, "largest_move_of_a_host_atom_Å": 0.43, "the_cell's_moment_μB": 1, "moment_on_the_guest_μB": 0.06, "highest_filled_orbital": {"eV": 1.69, "percent_on_the_guest": 15}, "lowest_empty_orbital": {"eV": 3.09, "percent_on_the_guest": 1}}}}}, "structure": {"host": {"relaxed_in": "r²SCAN", "relaxed_by": "our DFT code", "origin_choice": 2, "cell": {"a": 4.247}, "sites": [["Cu", "4b", 0, 0, 0], ["O", "2a", 0.25, 0.25, 0.25]], "starting_structure": "a measured one from the Crystallography Open Database"}, "defect_in_r²SCAN": {"supercell_vectors_Å": [[0.0, -4.247, -8.493], [-8.493, 0.0, 4.247], [-4.247, 8.493, 0.0]], "the_16_nearest_atoms_from_the_guest_by_charge_Å": {"+1": [["O", -0.65, -0.66, -1.19], ["O", 1.03, 0.99, 0.5], ["Cu", -1.91, 0.16, 1.75], ["Cu", -1.82, -1.86, -0.31], ["Cu", 0.19, -1.94, 1.77], ["Cu", 0.15, 2.19, 1.67], ["Cu", 2.21, 0.1, 1.67], ["Cu", -1.8, 0.25, -2.38], ["Cu", 0.26, -1.82, -2.37], ["Cu", -1.97, 2.31, -0.37], ["Cu", 2.18, 2.15, -0.45], ["O", -0.86, -0.89, 2.85], ["Cu", 2.37, -2.01, -0.36], ["O", -3.0, 1.22, 0.71], ["O", 1.26, -3.02, 0.73], ["Cu", 2.37, 0.16, -2.53]], "-1": [["O", 1.34, 0.49, 0.64], ["O", -0.31, -1.08, -1.09], ["Cu", -1.54, 1.62, -0.08], ["Cu", -1.62, -0.05, 1.62], ["Cu", 0.22, 1.73, 1.78], ["Cu", -1.59, -2.09, -0.12], ["Cu", -1.59, -0.1, -2.12], ["Cu", 2.28, 1.84, -0.19], ["Cu", 2.41, -0.39, 1.85], ["Cu", 0.16, 2.08, -2.28], ["Cu", 0.17, -2.31, 2.1], ["Cu", 0.51, -2.19, -2.31], ["Cu", 2.46, -0.11, -2.32], ["Cu", 2.47, -2.39, -0.11], ["O", -1.03, -1.26, 3.05], ["O", -0.99, 3.11, -1.24]]}}}, "notes": {"on all the methods": ["Charges from +1 to −1 were calculated, in a supercell of 54 atoms whose images lie 9.5 Å apart. There, at one mean-value k-point, away from Γ, VASP relaxed 35 defect structures with PBEsol, and then, with r²SCAN, the best at each charge that the defect held. A relaxation stops, often at its first step in the second functional, once it is predicted to gain under 4 meV more in the first or 8 meV in the second (16 after its first step), and that gain is counted. One that runs out of steps may have up to 50 meV left. The size correction (after Kumagai and Oba) uses a static permittivity of 9.2. Of the structures in PBEsol, 20 began from random distortions, at charges of +1, 0 and −1. Where PBEsol left other forms near the best there, the lowest few were relaxed in r²SCAN too. Last, three in PBEsol began from the best structure of a nearby charge. That stage found no clearly lower state that is counted.", "Only the nearest neighbours are listed, so longer bonds may be left out.", "Every value leaves out spin–orbit coupling, which in r²SCAN narrows the host's gap by 0.09 eV (11%).", "The host was relaxed with its symmetry kept. On a coarser k-mesh that both codes took, VASP's gap with the supercell's PAW files differs from our DFT code's in HSE06 by +0.007 eV (+0.4%), and in DD-RSH-CAM by +0.018 eV (+0.8%).", "DD-RSH-CAM's share of exact exchange comes from the electronic permittivity in r²SCAN, and wasn't made self-consistent. Fitted to the screening in the random-phase approximation on r²SCAN's bands, its inverse range is 1.37 Å⁻¹.", "The search can still miss a lower structure. In 91 settled defects of a random sample, twelve further random starting structures at each charge that they held lowered the least energy at some Fermi level by over 0.1 eV in 11, in r²SCAN's first supercell. The median of those falls was 0.4 eV (17% of the gap), and the largest 1.9 eV. Counting unstable charges too, 27 of 424 states fell by over 0.1 eV. This record's values include no such further random structures.", "To scale any error here, 0.1 eV is 4.9% of this crystal's gap in HSE06. The tests and other runs of ours that the methods' notes cite mostly used earlier builds of the programs."], "on r²SCAN": ["Aligned by the mean electrostatic potential, HSE06's valence-band top lies 0.82 eV below r²SCAN's, and its conduction-band bottom 0.42 eV above r²SCAN's, whose gap is 0.79 eV with the supercell's settings. Unless it is said below, a deep level stays put while those edges move, so its depth changes by that edge's shift.", "With r²SCAN, VASP also relaxed the states that are stable or nearly so in a larger supercell, of 120 atoms whose images lie 12.7 Å apart, and corrected them likewise. That changed their energies by −0.03 eV at +1, −0.03 eV at 0 and −0.08 eV at −1. The results include those changes, while the structures are the first cell's. Any other charge takes the change of the nearest one that was repeated. Counting from the valence-band top, the first cell alone gave (+1/−1) at 1.74 eV.", "The level (+1/−1) takes more than one electron at once (negative U), and there the charge 0 lies 0.17 eV higher by a hydrogen-like estimate.", "At a charge of +1, it has 2 O at 1.51 Å, where Cu had 2 O at 1.84 Å, and lies 0.4 Å off the site. At a charge of −1, it has 2 O at 1.56 Å, where Cu had 2 O at 1.84 Å, and lies 0.3 Å off the site.", "These energies put the crystal 34 meV per atom above its competing phases of other formulas, so it is taken as level with them, which narrows the chemical potentials' range or fixes them.", "At a charge of −1 the extra electrons spread widely from each of the search's usual starting structures that settled in PBEsol, whose conduction band lies too low. So three distorted starting structures were relaxed again at a k-point where that band lies 0.52 eV higher. The lowest structure that kept those electrons localised was relaxed in r²SCAN at the usual k-point, and kept them there too.", "O₂ is taken as no richer than at 1000 K and 1 bar, and all else is at 0 K.", "The chemical potentials rest on energies at 0 K in r²SCAN, by our DFT code, of the elements, the host and any competing phases, each relaxed within its symmetry and searched for lower magnetic states in small cells. Those phases were picked from lists of known and predicted crystals by earlier calculations and learned potentials' estimates, so one may have been missed. Unmeasured cells that seem to be only the host with a little of the guest weren't counted.", "Between the charges +1 and −1 this Be's Bader charge changes by only 0.01 e, so the carriers that make that difference probably lie mostly on the host's atoms."], "on HSE06": ["Our DFT code then relaxed the perfect cell and five of the defect's structures in HSE06, on the same lattice. The perfect cell's atoms moved by up to 0.01 Å, which gained 0.01 eV, and the defect's structures were given the same moves beforehand. The valence-band top is the perfect cell's highest level, moved by HSE06's step from its k-point to the true top, and the gap of 2.0 eV is HSE06's by our DFT code.", "At each structure's end our DFT code searched for a lower electronic state, with the net spin free. The atoms were held in that search, so it can miss a state that is lower only once they have moved. For the states that count it found none more than 0.03 eV lower.", "At a charge of +1 the defect was also relaxed from the structure and spin that it has in DD-RSH-CAM, which gave no clearly lower state that it holds tightly. At a charge of −1 the defect was also relaxed from the structure and spin that it has in DD-RSH-CAM, which gave the state that counts, whose gain on relaxing is from there.", "With r²SCAN, VASP also relaxed the states that are stable or nearly so in a larger supercell, of 120 atoms whose images lie 12.7 Å apart, and corrected them likewise. That changed their energies by −0.03 eV at +1, −0.03 eV at 0 and −0.08 eV at −1. HSE06 wasn't run in that cell, and its energies at those charges are given the same changes. Any other charge takes the change of the nearest one that was repeated.", "Counting from the valence-band top, the study from r²SCAN's energies, in the same gap, has (+1/−1) at 1.71 eV.", "At a charge of +1, it has 2 O at 1.49 Å, where Cu had 2 O at 1.84 Å, and lies 0.4 Å off the site. At a charge of 0, with one unpaired electron and 44% of the atoms' spin on two Cu and one Be, it has 2 O at 1.52 Å, where Cu had 2 O at 1.84 Å, and lies 0.4 Å off the site. At a charge of −1, it has 2 O at 1.52 to 1.57 Å, where Cu had 2 O at 1.84 Å, and lies 0.5 Å off the site.", "The defect's own relaxation in HSE06 gained 0.05 eV at +1, 0.04 eV at 0 and 0.07 eV at −1.", "By the forces that set off that motion, the phonons' mean energy is 54 meV. That makes the band 0.27 eV wide at half its height in the cold, and 0.31 eV at 300 K. The two states' parabolas cross 2.0 eV up, which is the classical barrier to capture without light. Any error in HSE06's gap passes into these energies. Stiff modes rule the phonons' mean energy, and far softer ones the atoms' motion, so that Huang–Rhys factor can't be trusted. This hybrid's light, as it's calculated here, wasn't checked against measurement.", "At a charge of −1 the extra electrons spread widely from each of the search's usual starting structures that settled in PBEsol, whose conduction band lies too low. So three distorted starting structures were relaxed again at a k-point where that band lies 0.52 eV higher. The lowest structure that kept those electrons localised was relaxed in r²SCAN at the usual k-point, and kept them there too."], "on DD-RSH-CAM": ["Our DFT code then relaxed the perfect cell and five of the defect's structures in DD-RSH-CAM, on the same lattice. The perfect cell's atoms moved by up to 0.01 Å, which gained 0.01 eV, and the defect's structures were given the same moves beforehand. The valence-band top is the perfect cell's highest level, moved by DD-RSH-CAM's step from its k-point to the true top, and the gap of 2.3 eV is DD-RSH-CAM's by our DFT code. DD-RSH-CAM's share of exact exchange falls from 100% at short range to 12% at long range, which is the inverse of the crystal's electronic permittivity, and is half way between at 0.3 Å. In our tests DD-RSH-CAM gives Cu₂O its measured gap, but makes those of CuCl, CuBr and CuI 0.5 to 0.8 eV too wide.", "At each structure's end our DFT code searched for a lower electronic state, with the net spin held, since that search didn't finish in the perfect cell. The atoms were held in that search, so it can miss a state that is lower only once they have moved. For the states that count it found none more than 0.03 eV lower.", "At a charge of +1 the defect was also relaxed from the structure and spin that it has in HSE06, which gave no clearly lower state that it holds tightly. At a charge of −1 the defect was also relaxed from the structure and spin that it has in HSE06, which gave no clearly lower state that it holds tightly.", "With r²SCAN, VASP also relaxed the states that are stable or nearly so in a larger supercell, of 120 atoms whose images lie 12.7 Å apart, and corrected them likewise. That changed their energies by −0.03 eV at +1, −0.03 eV at 0 and −0.08 eV at −1. DD-RSH-CAM wasn't run in that cell, and its energies at those charges are given the same changes. Any other charge takes the change of the nearest one that was repeated.", "As the Fermi level rises through the gap, the defect's charge seems to go from +1 to 0. (+1/0) isn't settled, and came out 1.86 eV above the valence-band top and 0.48 eV below the conduction-band bottom. No negative state was found to be stable in the gap (though the crossing (0/−1) lies only 0.26 eV inside the conduction band).", "Counting from the valence-band top, the study from r²SCAN's energies, in HSE06's gap of 2.0 eV, has (+1/−1) at 1.71 eV. That puts (+1/−1) 0.32 eV below HSE06's conduction-band bottom.", "At a charge of +1, it has 2 O at 1.47 Å, where Cu had 2 O at 1.84 Å. At a charge of 0, with one unpaired electron and 33% of the atoms' spin on six Cu, it has 2 O at 1.51 Å, where Cu had 2 O at 1.84 Å, and lies 0.4 Å off the site.", "The defect's own relaxation in DD-RSH-CAM gained 0.15 eV at +1, 0.08 eV at 0 and 0.26 eV at −1.", "The following capture's numbers are only for information, and aren't settled, since its level isn't. At a charge of 0 the defect can capture a hole from the valence-band top, which frees 1.86 eV. The atoms then move, by 2.8 amu^½ Å in mass-weighted distance, and give 0.34 eV to phonons, so the emission peaks at 1.52 eV. By the forces that set off that motion, the phonons' mean energy is 56 meV, and so the Huang–Rhys factor is 6.1. That makes the band 0.32 eV wide at half its height in the cold, and 0.36 eV at 300 K. The two states' parabolas cross 1.7 eV up, which is the classical barrier to capture without light. Any error in DD-RSH-CAM's gap passes into these energies.", "At a charge of −1 the extra electrons spread widely from each of the search's usual starting structures that settled in PBEsol, whose conduction band lies too low. So three distorted starting structures were relaxed again at a k-point where that band lies 0.52 eV higher. The lowest structure that kept those electrons localised was relaxed in r²SCAN at the usual k-point, and kept them there too."]}, "run_times": ["HSE06 single point, with a search for lower states, in our DFT code, 2 runs (54 atoms): 148 to 329 s each on 8 vCPUs (AMD EPYC).", "HSE06 relaxation, with a search for lower states, in our DFT code, 6 runs (54 atoms): 165 to 1,205 s each on 8 vCPUs (AMD EPYC, Intel Xeon).", "HSE06 band edges of the host in our DFT code (6 atoms): 7 s on 16 vCPUs (AMD EPYC).", "DD-RSH-CAM single point, with a search for lower states, in our DFT code, 2 runs (54 atoms): 255 to 2,139 s each on 8 vCPUs (AMD EPYC, Intel Xeon).", "DD-RSH-CAM relaxation, with a search for lower states, in our DFT code, 7 runs (54 atoms): 234 to 3,366 s each on 8 vCPUs (AMD EPYC, Intel Xeon).", "DD-RSH-CAM band edges of the host in our DFT code (6 atoms): 8 s on 16 vCPUs (AMD EPYC).", "HSE06 single point of a reference in our DFT code, 2 runs (1 to 2 atoms): 10 to 38 s each on 8 vCPUs (AMD EPYC).", "r²SCAN single point, with a search for lower states, in our DFT code, 3 runs (54 atoms): 105 to 213 s each on 8 vCPUs (Intel Xeon).", "r²SCAN single point of a reference in our DFT code, 2 runs (1 to 2 atoms): 3 to 4 s each on 8 vCPUs (AMD EPYC)."]}